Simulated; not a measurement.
{"formula": "PdZr2S4", "space_group": "Fd-3m", "property": "plasma frequency and Fermi velocity", "method": {"name": "r²SCAN", "program": "The DFT code and BoltzTraP2 26.3.1", "known_error": "In our tests on 28 metals, its plasma frequencies missed the measured ones by 13% in the median and were mostly too high, most of all in the magnets Fe and FeSn, at 1.7 and 2.6 times the measured."}, "notes": ["BoltzTraP2 interpolated the bands from 1240 irreducible k-points. The sums over the Fermi surface are at 300 K, without spin–orbit coupling. The plasma frequency is Drude's, unscreened. All electrons are taken to have one mean free path λ, which isn't calculated. Correlations that make electrons heavier are left out."], "caution": "Some of these results are doubtful; see the notes after them.", "values": {"plasma_frequency_eV": 0.95, "rms_fermi_velocity_1e5_m_per_s": 2.4, "resistivity_times_mean_free_path_1e-16_ohm_m2": 140}, "structure": {"origin_choice": 2, "cell": {"a": 10.544}, "sites": [["Pd", "8a", 0.125, 0.125, 0.125], ["Zr", "16d", 0.5, 0.5, 0.5], ["S", "32e", 0.2552, 0.2552, 0.2552]], "relaxed_in": "r²SCAN", "starting_structure": "a calculated one from the Alexandria database"}, "ground_state": {"method": "r²SCAN", "program": "dft", "energy_above_hull_meV_per_atom": 49, "magnetic_order": "none"}, "notes_on_the_results": {"notes": ["On their own k-mesh, these sums have 0.12 states per eV and atom at the Fermi level.", "In this method it has few carriers, whose number rests on a slight overlap of the bands, so these figures are only rough.", "The remaining notes are on the crystal's structure and ground state.", "Another structure of this formula, one built by analogy with a form of NiZr₂S₄, in space group Cm, lies 33 meV per atom below the crystal.", "The ground state's bands, in r²SCAN, touch or overlap only slightly, and that functional can close a real gap."]}, "run_times": {"this_property": ["r²SCAN single point with band energies, 2 runs (14 atoms, 6×6×6 k-mesh): 12 s (bands at 20 k-points) and 15 s (bands at 35 k-points) on 4 vCPUs (AMD EPYC).", "r²SCAN single point with band energies, 9 runs (14 atoms, 6×6×6 k-mesh): from 9 s (bands at 73 k-points) to 35 s (bands at 1,240 k-points) on 16 vCPUs, summing to 2.6 min.", "BoltzTraP2, band interpolation and Boltzmann transport, 6 runs (14 atoms, 6 bands): from 3 s (20 irreducible k-points) to 30 s (1,240 irreducible k-points) on 4 vCPUs (AMD EPYC), summing to 50 s.", "Together these used 46 vCPU-minutes."]}}